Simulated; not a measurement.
{"title": "First ligand exchange, on hydroxylated wurtzite ZnO(0001), with 5.6 bridging OH per nm²: Si₂Cl₆ binds at O–H and loses Cl as HCl", "sort": "first ligand exchange", "process": "Steps of this sort occur in a precursor's half-cycle of atomic layer deposition. These molecules and this surface are one of many combinations that were calculated for comparison, and need not be a working process.", "equation": "O–H* + Si₂Cl₆ → O–Si(SiCl₃)Cl₂* + HCl", "notation": "A star marks what is bound to the surface. SiCl₃ is trichlorosilyl.", "surface": "hydroxylated wurtzite ZnO(0001), with 5.6 bridging OH per nm²", "molecules": ["Si₂Cl₆, hexachlorodisilane (HCDS)", "HCl, hydrogen chloride"], "series": [{"series": "on several surfaces: Si₂Cl₆ binds at X–H and loses Cl as HCl", "what_changes": "the surface", "here": "hydroxylated wurtzite ZnO(0001), with 5.6 bridging OH per nm²"}, {"series": "on hydroxylated wurtzite ZnO(0001), with 5.6 bridging OH per nm²: a precursor of Si binds at O–H and loses Cl as HCl", "what_changes": "the rest of the precursor", "here": "Si₂Cl₆"}], "method": {"slab": "The slab was cut from the bulk crystal, with 4 bilayers, of which the lowest 2 are held. It has one OH for every two top Zn, at places that were sought with the learned potential PET-MAD and ranked in r²SCAN+rVV10. Its back has H on half of the O, which fills its bands. The cell has r²SCAN+rVV10's own lattice constants. The slab is undoped, so the field of the crystal's spontaneous polarisation isn't screened by carriers. For this record DFT relaxed all but the 54 held atoms of the slab's 114 (Zn₄₈H₁₂O₅₄), in a periodic cell of 11.17 by 11.17 Å at 120° (1.08 nm²) that is 30 Å high. Any DFT that went into making the slab beforehand, as for its lattice constants, was done in our DFT code, another plane-wave PAW code.", "dft": "Plane-wave PAW DFT in VASP 6.6.1, with a cutoff of 500 eV, the Γ point alone, Gaussian smearing of 0.01 eV and a dipole correction. Each gas is one molecule in a box, at the same cutoff. The PAW datasets are VASP's Cl_h, H_GW, O_GW_new, Si and Zn_GW, whose projectors are applied in real space on slabs. Structures were converged on r²SCAN+rVV10's own forces, to 0.03 eV/Å unless a doubt says otherwise, by our optimiser, in which a learned potential only chooses the next point, or for some of this step's minima by a preconditioned L-BFGS on DFT's forces alone. Each energy is then a single point from a fresh start, with its total moment held at a whole number. Where a closed shell on a slab had orbitals that polarise easily, or a narrow gap, a start with opposed moments was tried too, and a triplet if that won, if the gap was narrow or, in r²SCAN+rVV10, if one atom had filled and empty levels close together. A molecule with a small gap was tried at other total moments. Other methods began from r²SCAN+rVV10's moments, and on a slab kept an open shell's total. The lowest state is given, and that search can miss a lower one. The values in HSE06-D3(BJ), rev-vdW-DF2 and RPBE are such single points on r²SCAN+rVV10's structures, and not those methods' own minima or saddles. RPBE has no dispersion term, so can put a state that dispersion binds, as it does a large adsorbed molecule, far too high. Short launches in RPBE start each run, seed its spins, and print the charges of r²SCAN+rVV10's orbitals, which they then hold still. Their energies and forces, of which VASP can warn, aren't used.", "search": "Paths were searched with the potential PET-MAD (PET-MAD-S 1.6, learned from r²SCAN without spin), with D3(BJ) added. From 8 choices of reacting atoms it relaxed 224 poses with the bonds half made, tried to climb from 38 of them to saddles, and drove the bonds from 20 other starts, and found 3 paths, repeats included. The choices were of these sorts: at an OH bonded to three Zn, with that group's own hydrogen; at an OH bonded to three Zn, with the proton of a neighbour, an OH bonded to three Zn; at an O atom bonded to four Zn, with the proton of a neighbour, an OH bonded to three Zn. A second learned potential made 101 further searches for saddles and relaxed 200 poses of the adsorbed gas. A path, or another reaction altogether, may exist.", "zero_point_terms": "They are harmonic, from the vibrations of 17 atoms at and around the reacting bonds, with all the others held. Each is for r²SCAN+rVV10's own states, and needn't suit a method whose value is between others. DFT's are from central differences of 0.03 Å, which soften the turning of an X–H, so that a free H₂'s or HF's reads up to about 200i cm⁻¹. "}, "known_errors": ["This sort of step missed our check against measurements. Against 4 measured apparent activation energies, of silanes with silica's OH and of water with Al–CH₃, with zero-point terms added, r²SCAN+rVV10 was off by 0.27 eV on average (31% of their mean size), and too low in 2. On the same structures the error was 0.26 eV (30%) in HSE06-D3(BJ), 0.28 eV (33%) in rev-vdW-DF2, 0.48 eV (56%) in RPBE. Of 5 differences over 0.3 eV between those cases, r²SCAN+rVV10 had the right sign in 3, and was off by 0.45 eV (55%) on average. One reference was measured in supercritical CO₂, and one is our slope through two measured rates. No barrier of a metal precursor, or on a nitride, was checked. As a rough test of energies, one molecule's ligand exchanges in r²SCAN+rVV10 released this share of a whole cycle's measured heat, which includes the film's condensation: 72% for Al₂O₃. These checks, and any counts of repeated searches, are from calculations in our DFT code, another code. On our DFT code's structures for 81 cases, VASP's barriers and energies differed from that code's by a mean 0.016 eV in r²SCAN+rVV10 (1.4% of their mean size), by 0.009 eV or less in HSE06-D3(BJ) and RPBE (under 1%), and by 0.031 eV in rev-vdW-DF2 (3%). In the 38 quickest of 64 cases that were repeated whole, r²SCAN+rVV10's values differed by a median 0.013 eV (1%). But three of those searches ended with another path or site, and had values up to fourfold, or 1.5 eV, apart.", "In 97 random steps of this kind, searched with one potential, a second search with twice the tries found a path more than 0.1 eV lower, or one with no barrier, in 16, where barriers averaged 0.9 eV. Three slower ones hadn't ended, and neither search can find a mechanism that wasn't among its routes.", "In our DFT code, a finer k-mesh moved barriers and reaction energies by under 0.01 eV on average (under 1%), and by 0.17 eV at most.", "Energies are electronic ones, extrapolated to no smearing, with no zero-point, thermal or entropy terms and no spin–orbit coupling. They hold for this slab and coverage, and the slab's size wasn't varied for this case."], "doubts": ["Some of these results are doubtful; see the notes after them."], "reacting_bonds": {"where_the_product's_search_began": "at an OH bonded to three Zn, with the proton of a neighbour, an OH bonded to three Zn", "bonds_to_form": ["H109–Cl121", "Si115–O106"], "bonds_to_break": ["O103–H109", "Si115–Cl121"], "pairs_that_the_search_drew_together": ["H112–O103"], "bonds_free_to_break_or_stay": ["O106–H112"]}, "outcome": "No path for this step was found, so the barrier is unknown. One search ended thus: “The search hadn't ended after 195 DFT calculations.” The product is the lowest that a separate search with the potential found, relaxed by DFT.", "values": [{"quantity": "barrier", "definition": "No path was found.", "eV": null}, {"quantity": "adsorption energy", "definition": "The energy of the adsorbed complex less that of the reactants apart. It's negative where the gas binds. In that state O106–Si115 formed already, though none of the step's bonds has parted. Only places near the reacting sites were searched.", "eV": {"r²SCAN+rVV10": -2.2, "HSE06-D3(BJ)": -2.41, "rev-vdW-DF2": -1.95, "RPBE": -0.49}, "agreement": "The slab's 3 methods with dispersion agree on the sign, and span 0.46 eV, or 21% of r²SCAN+rVV10's value. RPBE, without dispersion, has the same sign as r²SCAN+rVV10.", "zero_point_term_to_add_eV": {"r²SCAN+rVV10": 0.06}}, {"quantity": "reaction energy", "definition": "The energy of the products apart less that of the reactants apart. It's negative where the step releases energy.", "eV": {"r²SCAN+rVV10": -1.53, "HSE06-D3(BJ)": -1.74, "rev-vdW-DF2": -1.32, "RPBE": -0.26}, "agreement": "The slab's 3 methods with dispersion agree on the sign, and span 0.42 eV, or 27% of r²SCAN+rVV10's value. RPBE, without dispersion, has the same sign as r²SCAN+rVV10.", "zero_point_term_to_add_eV": {"r²SCAN+rVV10": -0.09}}], "notes": ["HSE06-D3(BJ)'s exact exchange is on VASP's coarser grid (PRECFOCK = Fast). "], "states": {"about": "All of these are r²SCAN+rVV10's, unless a key names another method. An atom's number is its place in the cell, and a bonded neighbour is any atom within about 1.3 times the sum of the covalent radii, which at a saddle can be a mere contact. Energies count from the surface before the step, with any arriving gas far away. Stiff vibrations are the harmonic ones above 1300 cm⁻¹, of the atoms around the reacting bonds alone. A slab's gap and edges are those of the whole thin slab at its k-points, surface states and underside included, so they aren't the material's own. Where a molecule has no bound empty level, its LUMO is a state of its box. The dipole is the whole cell's, and is positive where its positive end is on top. Bader's charges are from VASP's smooth valence density, in basins that critic2 found, and in tests lay up to 0.23 e from those of our DFT code (about 6% of Si's, and 10% of H's). Bader's charges are left out where their basins were doubtful, and on a slab with covalent bonds between like atoms, where their signs can mislead. Hirshfeld's are on another scale, and are usually several times smaller. ", "in_order": [{"state": "the surface before the step", "is": "a minimum", "lengths_Å": {"O103–H109": 0.96, "H112–O103": 3.36, "O106–H112": 0.96}, "stiff_vibrations_per_cm": [3817, 3818], "bonded_neighbours_Å": {"O103": "H109 0.96, Zn97 2.10, Zn92 2.20, Zn95 2.20", "O106": "H112 0.96, Zn102 2.10, Zn92 2.20, Zn94 2.21", "H109": "O103 0.96", "H112": "O106 0.96"}, "bader_charges_e": {"O103": -1.31, "O106": -1.31, "H109": 0.61, "H112": 0.61}, "hirshfeld_charges_e": {"O103": -0.34, "O106": -0.34, "H109": 0.11, "H112": 0.11}, "gap_eV": {"r²SCAN+rVV10": 1.53, "HSE06-D3(BJ)": 2.83}, "band_edges_from_the_vacuum_eV": {"r²SCAN+rVV10": {"highest_filled": -4.21, "lowest_empty": -2.67}, "HSE06-D3(BJ)": {"highest_filled": -5.0, "lowest_empty": -2.18}}, "dipole_e_Å": 0.35}, {"state": "the arriving gas", "is": "a molecule of Si₂Cl₆", "lengths_Å": {"Si115–Cl121": 2.03}, "bonded_neighbours_Å": {"Si115": "Cl122 2.03, Cl120 2.03, Cl121 2.03, Si117 2.33", "Cl121": "Si115 2.03"}, "hirshfeld_charges_e": {"Si115": 0.26, "Cl121": -0.09}, "homo_lumo_gap_eV": {"r²SCAN+rVV10": 6.09, "HSE06-D3(BJ)": 6.83}}, {"state": "the adsorbed complex", "is": "a minimum off the path, the lowest that was found with the gas whole, which may lie at another site", "energy_eV": -2.2, "lengths_Å": {"Si115–Cl121": 2.25, "Si115–O106": 1.68, "Cl121–Zn92": 2.79}, "stiff_vibrations_per_cm": [1402, 2480, 3709], "bonded_neighbours_Å": {"Zn92": "O85 1.98, O83 2.00, O80 2.05, O103 2.13", "O106": "H112 1.03, Si115 1.68, Zn102 2.03", "Si115": "O106 1.68, Cl122 2.11, Cl120 2.23, Cl121 2.25, Si117 2.37", "Cl121": "Si115 2.25"}, "bader_charges_e": {"Zn92": 1.3, "O106": -1.48, "Si115": 2.45, "Cl121": -0.74, "sum over the atoms from the gas": -0.03}, "hirshfeld_charges_e": {"Zn92": 0.39, "O106": -0.29, "Si115": 0.29, "Cl121": -0.14}, "gap_eV": {"r²SCAN+rVV10": 1.61, "HSE06-D3(BJ)": 2.92}, "dipole_e_Å": -0.93, "other_bonds_since_the_reactants": "Zn91–O105, Zn92–O106 and Zn94–O106 parted"}, {"state": "the surface after the step", "is": "a minimum", "lengths_Å": {"Si115–O106": 1.56, "H112–O103": 0.96, "O106–H112": 3.19}, "stiff_vibrations_per_cm": [3785], "bonded_neighbours_Å": {"O103": "H112 0.96, Zn97 2.09, Zn92 2.13, Zn95 2.21", "O106": "Si115 1.56, Zn102 2.01", "H112": "O103 0.96", "Si115": "O106 1.56, Cl122 2.07, Cl120 2.07, Si117 2.33"}, "bader_charges_e": {"O103": -1.31, "O106": -1.5, "H112": 0.64, "Si115": 2.6}, "hirshfeld_charges_e": {"O103": -0.33, "O106": -0.37, "H112": 0.09, "Si115": 0.28}, "gap_eV": {"r²SCAN+rVV10": 1.59, "HSE06-D3(BJ)": 2.91}, "band_edges_from_the_vacuum_eV": {"r²SCAN+rVV10": {"highest_filled": -5.27, "lowest_empty": -3.68}, "HSE06-D3(BJ)": {"highest_filled": -6.09, "lowest_empty": -3.19}}, "dipole_e_Å": -0.27, "other_bonds_since_the_reactants": "Zn92–O106 and Zn94–O106 parted"}, {"state": "the leaving gas", "is": "a molecule of HCl", "lengths_Å": {"H109–Cl121": 1.28}, "stiff_vibrations_per_cm": [2976], "bonded_neighbours_Å": {"H109": "Cl121 1.28", "Cl121": "H109 1.28"}, "bader_charges_e": {"H109": 0.29, "Cl121": -0.29}, "hirshfeld_charges_e": {"H109": 0.11, "Cl121": -0.11}, "homo_lumo_gap_eV": {"r²SCAN+rVV10": 7.8, "HSE06-D3(BJ)": 8.31}}]}, "structures": {"about": "Positions in Å of the reacting groups and the atoms that hold them, with the vacuum along +z. The slab is periodic in its plane, so two bonded atoms may be printed a cell apart. The minima and saddles are r²SCAN+rVV10's.", "the surface before the step": "Zn92 0.67 8.03 15.58; Zn94 0.67 4.81 15.58; Zn95 0.68 11.26 15.58; Zn97 -1.87 9.65 15.32; Zn102 -1.88 6.42 15.32; O103 -0.31 9.65 16.71; O106 -0.31 6.42 16.71; H109 -0.44 9.65 17.67; H112 -0.45 6.42 17.67", "the surface after the step": "Zn92 0.72 8.13 15.48; Zn94 0.72 4.70 15.48; Zn95 0.70 11.28 15.59; Zn97 -1.86 9.62 15.33; Zn102 -1.93 6.42 15.32; O103 -0.25 9.61 16.67; O106 -0.81 6.42 16.99; H112 -0.38 9.51 17.62; Si115 -0.65 6.41 18.54; Cl116 2.52 8.07 18.20; Si117 1.62 6.41 19.05; Cl118 2.08 6.41 21.03; Cl119 2.53 4.77 18.20; Cl120 -1.46 8.06 19.50; Cl122 -1.47 4.77 19.49"}, "notes_on_the_results": {"doubts": ["One of the potential's lowest adsorbed complexes reacted as DFT relaxed it, by this step or another, so there may be a way with no barrier, or a deeper well before the saddle."]}, "run_times": ["search for the step's paths with the learned potential PET-MAD and D3(BJ) (122 atoms): 10,869 s on 16 vCPUs (AMD EPYC).", "first guesses at the step's saddles with the learned potential PET-MAD and D3(BJ) (122 atoms): 721 s on 16 vCPUs (AMD EPYC).", "searches for saddles and their ends with a learned potential, and not DFT, 2 runs (122 atoms): 57 to 630 s each on one shared H100.", "relaxations with a learned potential, and not DFT, 2 runs (120 to 122 atoms): 36 to 46 s each on one shared H100.", "checks of the proposed structures with the learned potential PET-MAD and D3(BJ), 2 runs (122 atoms): 41 to 47 s each on 8 vCPUs (Intel Xeon).", "r²SCAN+rVV10 relaxation in VASP, with the learned potential PET-MAD choosing the steps, 8 runs (114 to 122 atoms): 1,155 to 4,815 s each on 32 vCPUs (AMD EPYC, Intel Xeon).", "r²SCAN+rVV10 single point in VASP, after a rough start in RPBE, 9 runs (114 to 122 atoms): 553 to 944 s each on 32 vCPUs (AMD EPYC, Intel Xeon).", "r²SCAN+rVV10 relaxation of a molecule in VASP, with the learned potential PET-MAD choosing the steps, 2 runs (2 to 8 atoms): 62 to 668 s each on 8 vCPUs (AMD EPYC).", "r²SCAN+rVV10 single point of a molecule in VASP, after a rough start in RPBE, 2 runs (2 to 8 atoms): 92 to 175 s each on 8 vCPUs (AMD EPYC).", "r²SCAN+rVV10 search for saddles and their ends in VASP, with the learned potential PET-MAD choosing the steps (122 atoms): 86,468 s on 32 vCPUs (AMD EPYC).", "r²SCAN+rVV10 relaxation in VASP, by a preconditioned L-BFGS (122 atoms): 2,565 s on 32 vCPUs (AMD EPYC).", "search for the lowest product with the learned potential PET-MAD and D3(BJ) (122 atoms): 299 s on 16 vCPUs (AMD EPYC).", "relaxations with the learned potential PET-MAD and D3(BJ) (120 atoms): 84 s on 16 vCPUs (Intel Xeon).", "rev-vdW-DF2 single point of a molecule in VASP, after a rough start in RPBE, 2 runs (2 to 8 atoms): 29 to 82 s each on 8 vCPUs (AMD EPYC, Intel Xeon).", "RPBE single point of a molecule in VASP, after a rough start in RPBE, 2 runs (2 to 8 atoms): 16 to 45 s each on 8 vCPUs (AMD EPYC, Intel Xeon).", "HSE06-D3(BJ) single point of a molecule in VASP, after a rough start in RPBE, 2 runs (2 to 8 atoms): 21 to 70 s each on 8 vCPUs (AMD EPYC, Intel Xeon).", "rev-vdW-DF2 single point in VASP, after a rough start in RPBE, 3 runs (114 to 122 atoms): 630 to 906 s each on 16 vCPUs (AMD EPYC, Intel Xeon).", "RPBE single point in VASP, after a rough start in RPBE, 3 runs (114 to 122 atoms): 515 to 535 s each on 16 vCPUs (AMD EPYC, Intel Xeon).", "HSE06-D3(BJ) single point in VASP, after a rough start in RPBE, 3 runs (114 to 122 atoms): 892 to 938 s each on 32 vCPUs (AMD EPYC, Intel Xeon).", "r²SCAN+rVV10 force constants by finite differences in VASP, 3 runs (114 to 122 atoms): 14,758 to 16,920 s each on 32 vCPUs (AMD EPYC, Intel Xeon).", "r²SCAN+rVV10 force constants by finite differences in VASP, 2 runs (2 to 8 atoms): 295 to 2,089 s each on 8 vCPUs (AMD EPYC)."]}